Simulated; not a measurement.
{"film": "amorphous In–Ga–Zn oxide (In:Ga:Zn = 1:4:1)", "defect": "one added H", "method": "Plane-wave PAW DFT in VASP 6.6.1, with the potentials In_d, Ga_d_GW, Zn, O and H, at 450 eV, in a periodic amorphous cell of about 72 metal atoms, made self-consistent at the one k-point (¼, ¼, ¼). Each run begins with a rough one in PBEsol, which in a charged cell gives a BRMIX warning, as it starts from neutral atoms. Every run is a single point at a structure that r²SCAN relaxed in our DFT code, in a cell that a learned potential had quenched. A defect's structure is a minimum from a search about one site. It needn't be the lowest there, nor its charge the stable one. The cell has one defect for about 100 O, and a uniform background cancels any charge. Its O are matched to the perfect film's by the least movement, which also names any vacant site, and a distance from the defect is from the nearest of that site and its H. r²SCAN and LAK are meta-GGAs, and HSE06 is a screened hybrid. A shift is a core electron's binding energy, as XPS sees it, less its element's mean in the perfect cell. An initial-state shift has no hole, and is that of the depth of r²SCAN's 1s level, for the metals too. A shift with the hole comes from the cost in total energy of taking an electron from one atom's O 1s, In 3d, Ga 2p or Zn 2p shell and out of the cell, while the valence electrons relax, without spin, and the atoms and the other core electrons are held. That cost less the 1s level's depth is set against its mean over eight O, or two atoms of that metal, drawn at random from the perfect cell, and the difference is added to the initial-state shift. A defect's cell is aligned with the perfect one on the levels of the half of the atoms that lie furthest from the defect. The atoms described are any hydroxyl's O, the nearest metal to any H on metal and, where electrons are trapped, the nearby metal or pair of metals whose spheres gain most s electrons in r²SCAN. Beside an H, those must also match the metals that hold the electrons in our DFT code. If that leaves no O or no metal, the most changed one is added, which is that within 4 Å whose 1s level the defect moves most, up or down. In, Ga and Zn count as bonded to O within 2.65, 2.35 and 2.5 Å, and to H within 2.45, 2.2 and 2.25, and H to O within 1.3.", "film's_making": "The film is modelled by 8 cubic, periodic and stoichiometric cells of 174 atoms, with no surface and no hydrogen of their own. A learned potential cooled each from a melt, at 10 K/ps from 1,900 to 700 K, at no pressure. r²SCAN relaxed the cells to zero pressure, though a cube keeps a shear stress of about 1 GPa, and aged them: it put a vacancy (neutral, and +2) or a proton at each O, or a hydride beside each metal atom, relaxed, undid that and relaxed again, and kept any form that was over 0.04 eV lower with no O–O or metal–metal bond. A wider search can still find lower ones. A sputtered or ALD film isn't made so, and its structure may differ.", "known_errors": "An initial-state shift can have the wrong sign beside a defect: in our first 450 or so defects, r²SCAN's hole added 0.4 to 1.0 eV at a hydroxyl, and took 0.3 to 1.0 eV from a metal with trapped electrons, 0.2 ± 0.1 from a hydride's metal and 0.1 ± 0.2 from an O beside a vacancy. Beside a charged defect that was alone, with no free carriers, the shifts would be roughly 0.2 eV higher for each positive charge and lower for each negative one, which can be 100% of them, and that isn't added. The few drawn atoms leave the zero of the shifts with a hole unsure by about 0.04 eV, or 8% of a shift of 0.5 eV. In five defects' cells, a cutoff of 600 eV or four k-points moved r²SCAN's shifts by at most 0.01 eV, or 2% of their mean size. Between gases, such shifts were within about 5% of those of PySCF with all electrons, though each metal had only two or three gases. No larger cell was tried, and no second code has repeated a film.", "lab_check": "Against hydroxyls' measured O 1s shifts in eight crystalline hydroxides and oxyhydroxides, r²SCAN's were 14% (0.16 eV) off on average, mostly too small, which passes our bar of 25%. LAK's and HSE06's were 12% off. In amorphous InGaZnO₄, ZnGa₂O₄ and ZnAl₂O₄, seven separations of O 1s from a metal's line, less the same in that metal's own oxide, were 92% (0.23 eV) off in r²SCAN, which misses that bar, though the sources themselves scatter by 0.1 to 0.3 eV. The shifts of metal–metal bonds in GaSe and InSe had the right sign and were 33% too small, but are too few for a test. No shift at a vacancy or a hydride was checked.", "series": "XPS shifts: added H atoms in amorphous In–Ga–Zn oxide (In:Ga:Zn = 1:4:1)", "cell": {"name": "cell 7, site 170", "atoms_with_no_defect": "In12 Ga48 Zn12 O102", "side_Å": 12.89, "film's_density_g/cm³": 5.53}, "charge": "+1", "hydrogen_is": "a hydroxyl", "atoms_within_4_Å_of_the_defect_or_described_below,_by_their_numbers_in_this_cell,_xyz_in_Å": "H 174: 0.00 0.00 0.00; O 158: 0.06 -0.92 0.29; Ga 45: -0.85 -1.02 1.93; O 169: -0.43 2.19 0.95; O 170: -1.50 -0.14 -1.99; O 125: 2.18 1.51 0.28; In 7: 1.20 -2.33 -1.05; Ga 27: -0.02 0.22 -3.03; Zn 67: -1.94 -1.99 -1.47; O 160: -2.66 -0.65 1.68; Ga 39: 3.10 0.02 0.89; O 115: 1.36 -1.01 -2.76; O 111: 2.92 -1.64 -0.01; O 72: -0.36 0.01 3.34; Ga 46: 2.23 2.05 -1.52; O 87: 0.87 1.83 -2.77; Ga 58: 1.27 2.96 1.30; O 116: -3.05 1.71 -0.09; Ga 22: -2.94 0.99 -1.75; Zn 60: -1.74 3.17 -0.05; In 9: -0.99 1.93 2.91; O 134: -0.28 -2.76 2.44; O 103: -0.50 -3.16 -1.97; O 98: 2.65 -0.31 2.65; O 108: -2.67 -2.96 0.02", "about_this_form": ["The film doesn't go back once this defect is undone, so its changes include a lasting rearrangement."], "atoms": [{"line": "O 1s of atom 158", "is": "a hydroxyl's O", "neighbours_(and_how_many_O_each_metal_has)": "Ga at 1.87 Å (4 O), In at 2.25 Å (6 O); H at 0.971 Å", "from_the_defect_Å": 0.97, "in_the_perfect_film": "Ga at 1.80 Å (4 O), In at 2.07 Å (6 O), Zn at 2.09 Å (5 O)", "moved_from_there_Å": 0.67, "initial-state_shift_in_r²SCAN_eV": 0.7, "of_which_the_change_from_the_perfect_film_eV": 1.47, "shift_with_the_hole_eV": {"r²SCAN": 1.41, "LAK": 1.56, "HSE06": 1.43}}, {"line": "Zn 2p of atom 67", "is": "the most changed metal within 4 Å", "neighbours": "O at 1.92, 1.92, 1.97 and 1.99 Å; nearest metal Ga at 3.10 Å", "from_the_defect_Å": 3.15, "in_the_perfect_film": "O at 1.95, 2.02, 2.04, 2.09 and 2.10 Å; nearest metal In at 3.00 Å", "moved_from_there_Å": 0.21, "initial-state_shift_in_r²SCAN_eV": -0.27, "of_which_the_change_from_the_perfect_film_eV": 0.27, "shift_with_the_hole_eV": {"r²SCAN": -0.27, "LAK": -0.3, "HSE06": -0.27}}], "other_atoms_within_4_Å": {"columns": "the atom (and its neighbours), its distance from the defect in Å, its initial-state shift in r²SCAN, and the change in that from the perfect film, in eV", "rows": ["Ga 45 (4 O) 2.34 -0.05 0.23", "O 169 (InGaZn) 2.42 -0.64 0.14", "O 170 (Ga2Zn) 2.50 0.41 0.34", "O 125 (Ga3) 2.67 -0.02 0.04", "In 7 (6 O) 2.82 -0.18 0.13", "Ga 27 (4 O) 3.04 0.18 0.06", "O 160 (Ga2Zn) 3.21 -0.38 -0.22", "Ga 39 (4 O) 3.22 -0.48 -0.03", "O 115 (InGa2, was In2Ga2) 3.24 0.53 -0.10", "O 111 (InGa2) 3.35 -0.09 0.07", "O 72 (InGaZn) 3.36 -0.57 -0.01", "Ga 46 (5 O) 3.39 -0.07 0.01", "O 87 (InGa2) 3.44 0.13 0.03", "Ga 58 (6 O) 3.47 -0.18 0.03", "O 116 (Ga2Zn) 3.50 -0.16 -0.24", "Ga 22 (4 O) 3.57 -0.18 0.02", "Zn 60 (4 O) 3.61 -0.29 -0.01", "In 9 (5 O) 3.63 -0.37 -0.16", "O 134 (Ga3) 3.69 0.60 0.20", "O 103 (In2Zn, was In2GaZn) 3.75 -0.62 -0.11", "O 98 (InGaZn) 3.76 -0.56 0.01", "O 108 (GaZn2) 3.99 -0.50 0.16"]}, "initial-state_shifts_in_r²SCAN_of_the_cell's_101_O_other_than_a_hydroxyl's": {"mean_change_from_the_perfect_film_of_the_13_within_4_Å_eV": 0.02, "greatest_eV": {"here": 1.28, "at_the_same_sites_in_the_perfect_film": 1.22}, "number_over_+0.8_eV": {"here": 2, "at_the_same_sites_in_the_perfect_film": 3}}, "rough_addition_to_the_shifts_beside_the_defect_if_it_were_alone,_with_no_background_or_free_carriers,_as_a_point_charge_in_the_film's_calculated_static_permittivity_eV": 0.22, "mean_seconds_for_one_hole_on_16_vCPUs,_with_the_last_two_starting_from_r²SCAN's_orbitals": {"the start in PBEsol": 312, "r²SCAN": 542, "LAK": 456, "HSE06": 2988}, "run_times": ["r²SCAN ground state, with core levels and field gradients, in VASP, 2 runs (174 to 175 atoms): 881 to 949 s each on 16 vCPUs (AMD EPYC).", "single points with a core hole in r²SCAN, then LAK, then HSE06, in VASP, 2 runs (175 atoms): 4,143 to 4,458 s each on 16 vCPUs (AMD EPYC).", "LAK ground state, with core levels and field gradients, in VASP (175 atoms): 1,152 s on 16 vCPUs (AMD EPYC).", "HSE06 ground state, with core levels and field gradients, in VASP (175 atoms): 3,928 s on 16 vCPUs (AMD EPYC)."]}